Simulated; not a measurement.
{"series": "recombinative desorption, as the reaction changes (crystal: Ge; face: (001)-2×1; cover of the other sites: none; site: neighbouring atoms of two dimers in one row; top layers: with its top layer of Si)", "what_changes": "the reaction", "about": "These values are gathered from the members' own records, and the series may have further members that aren't given here. A pair of members is compared in the methods that have both. The methods disagree on it if two put it in opposite orders, each by more than any stated margin, and it's otherwise too close to tell if one is within that margin. Signs are counted likewise. A percentage is null where the mean size is within the margin. Agreement between methods doesn't show that they're right.", "quantities": [{"quantity": "the barrier from the lowest earlier minimum on the surface to the saddle, in eV", "methods_and_checks": ["Plane-wave PAW DFT on slabs in the DFT code, with no zero-point terms. A learned potential proposed the structures, r²SCAN+rVV10 converged them, and any other method is a single point on those. This sort of step missed our check against measurements. Against 6 measured barriers to the desorption of H₂ from Si, Ge and diamond, and of HCl and HBr from Ge, with zero-point terms added and the lowest of our mechanisms for each, r²SCAN+rVV10 was off by 0.33 eV on average (15% of their mean size), and too high in 4. On the same structures the error was 0.34 eV (15%) in HSE06-D3(BJ), 0.43 eV (19%) in rev-vdW-DF2, 0.49 eV (21%) in RPBE. Of 8 differences over 0.3 eV between those cases, r²SCAN+rVV10 had the right sign in 8, and was off by 0.63 eV (39%) on average. Most of the references rest on desorption peaks with an assumed prefactor, and are uncertain by about 15%. The largest misses, on diamond, are each for one mechanism. RPBE has no dispersion term, so can put a state that dispersion binds, as it does a large adsorbed molecule, far too high. The methods' agreement is therefore also counted without it."], "members": [{"member": "Cl* + H* → HCl(g), at neighbouring atoms of two dimers in one row (Si–Cl and Si–H)", "note": "Its own record lists a doubt. Its saddle is very loose, or another motion's.", "r²SCAN+rVV10": 2.52, "HSE06-D3(BJ)": 2.3, "rev-vdW-DF2": 1.97, "RPBE": 1.95}, {"member": "H* + H* → H₂(g), at neighbouring atoms of two dimers in one row (Si–H and Si–H)", "note": "Its own record lists a doubt. In one of its states a bare dimer is flat, and the methods disagree on what that costs.", "r²SCAN+rVV10": 2.27, "HSE06-D3(BJ)": 2.25, "rev-vdW-DF2": 1.99, "RPBE": 2.04}], "agreement": {"margin": 0.03, "all methods but RPBE": {"on_each_member's_sign": {"agree": 2, "disagree": 0}, "on_each_pair's_order": {"agree": 0, "disagree": 0, "too_close_to_tell": 1}}, "all methods": {"on_each_member's_sign": {"agree": 2, "disagree": 0}, "on_each_pair's_order": {"agree": 0, "disagree": 1}}, "HSE06-D3(BJ) against r²SCAN+rVV10": {"on_each_member's_sign": {"agree": 2, "disagree": 0}, "on_each_pair's_order": {"agree": 1, "disagree": 0}, "mean_difference": -0.12, "mean_absolute_difference_as_percent_of_the_mean_size": 5.0, "mean_absolute_difference_in_changes_between_members_as_percent_of_their_mean_size": 80.0}, "rev-vdW-DF2 against r²SCAN+rVV10": {"on_each_member's_sign": {"agree": 2, "disagree": 0}, "on_each_pair's_order": {"agree": 0, "disagree": 0, "too_close_to_tell": 1}, "mean_difference": -0.415, "mean_absolute_difference_as_percent_of_the_mean_size": 17.3, "mean_absolute_difference_in_changes_between_members_as_percent_of_their_mean_size": 108.0}, "RPBE against r²SCAN+rVV10": {"on_each_member's_sign": {"agree": 2, "disagree": 0}, "on_each_pair's_order": {"agree": 0, "disagree": 1}, "mean_difference": -0.4, "mean_absolute_difference_as_percent_of_the_mean_size": 16.7, "mean_absolute_difference_in_changes_between_members_as_percent_of_their_mean_size": 136.0}}}, {"quantity": "the largest rise on the whole way from the reactants to the products, any desorption included, in eV", "methods_and_checks": ["Plane-wave PAW DFT on slabs in the DFT code, with no zero-point terms. A learned potential proposed the structures, r²SCAN+rVV10 converged them, and any other method is a single point on those. This sort of step missed our check against measurements. Against 6 measured barriers to the desorption of H₂ from Si, Ge and diamond, and of HCl and HBr from Ge, with zero-point terms added and the lowest of our mechanisms for each, r²SCAN+rVV10 was off by 0.33 eV on average (15% of their mean size), and too high in 4. On the same structures the error was 0.34 eV (15%) in HSE06-D3(BJ), 0.43 eV (19%) in rev-vdW-DF2, 0.49 eV (21%) in RPBE. Of 8 differences over 0.3 eV between those cases, r²SCAN+rVV10 had the right sign in 8, and was off by 0.63 eV (39%) on average. Most of the references rest on desorption peaks with an assumed prefactor, and are uncertain by about 15%. The largest misses, on diamond, are each for one mechanism. RPBE has no dispersion term, so can put a state that dispersion binds, as it does a large adsorbed molecule, far too high. The methods' agreement is therefore also counted without it."], "members": [{"member": "Cl* + H* → HCl(g), at neighbouring atoms of two dimers in one row (Si–Cl and Si–H)", "note": "Its own record lists a doubt.", "r²SCAN+rVV10": 2.83, "HSE06-D3(BJ)": 2.67, "rev-vdW-DF2": 2.27, "RPBE": 1.99}, {"member": "H* + H* → H₂(g), at neighbouring atoms of two dimers in one row (Si–H and Si–H)", "note": "Its own record lists a doubt. In one of its states a bare dimer is flat, and the methods disagree on what that costs.", "r²SCAN+rVV10": 2.27, "HSE06-D3(BJ)": 2.25, "rev-vdW-DF2": 1.99, "RPBE": 2.04}], "agreement": {"margin": 0.03, "all methods but RPBE": {"on_each_member's_sign": {"agree": 2, "disagree": 0}, "on_each_pair's_order": {"agree": 1, "disagree": 0}}, "all methods": {"on_each_member's_sign": {"agree": 2, "disagree": 0}, "on_each_pair's_order": {"agree": 0, "disagree": 1}}, "HSE06-D3(BJ) against r²SCAN+rVV10": {"on_each_member's_sign": {"agree": 2, "disagree": 0}, "on_each_pair's_order": {"agree": 1, "disagree": 0}, "mean_difference": -0.09, "mean_absolute_difference_as_percent_of_the_mean_size": 3.5, "mean_absolute_difference_in_changes_between_members_as_percent_of_their_mean_size": 25.0}, "rev-vdW-DF2 against r²SCAN+rVV10": {"on_each_member's_sign": {"agree": 2, "disagree": 0}, "on_each_pair's_order": {"agree": 1, "disagree": 0}, "mean_difference": -0.42, "mean_absolute_difference_as_percent_of_the_mean_size": 16.5, "mean_absolute_difference_in_changes_between_members_as_percent_of_their_mean_size": 50.0}, "RPBE against r²SCAN+rVV10": {"on_each_member's_sign": {"agree": 2, "disagree": 0}, "on_each_pair's_order": {"agree": 0, "disagree": 1}, "mean_difference": -0.535, "mean_absolute_difference_as_percent_of_the_mean_size": 21.0, "mean_absolute_difference_in_changes_between_members_as_percent_of_their_mean_size": 108.9}}}, {"quantity": "the reaction energy, in eV", "methods_and_checks": ["Plane-wave PAW DFT on slabs in the DFT code, with no zero-point terms. A learned potential proposed the structures, r²SCAN+rVV10 converged them, and any other method is a single point on those. This sort of step missed our check against measurements. Against 6 measured barriers to the desorption of H₂ from Si, Ge and diamond, and of HCl and HBr from Ge, with zero-point terms added and the lowest of our mechanisms for each, r²SCAN+rVV10 was off by 0.33 eV on average (15% of their mean size), and too high in 4. On the same structures the error was 0.34 eV (15%) in HSE06-D3(BJ), 0.43 eV (19%) in rev-vdW-DF2, 0.49 eV (21%) in RPBE. Of 8 differences over 0.3 eV between those cases, r²SCAN+rVV10 had the right sign in 8, and was off by 0.63 eV (39%) on average. Most of the references rest on desorption peaks with an assumed prefactor, and are uncertain by about 15%. The largest misses, on diamond, are each for one mechanism. RPBE has no dispersion term, so can put a state that dispersion binds, as it does a large adsorbed molecule, far too high. The methods' agreement is therefore also counted without it."], "members": [{"member": "Cl* + H* → HCl(g), at neighbouring atoms of two dimers in one row (Si–Cl and Si–H)", "note": "Its own record lists a doubt.", "r²SCAN+rVV10": 2.83, "HSE06-D3(BJ)": 2.67, "rev-vdW-DF2": 2.27, "RPBE": 1.99}, {"member": "H* + H* → H₂(g), at neighbouring atoms of two dimers in one row (Si–H and Si–H)", "note": "Its own record lists a doubt. In one of its states a bare dimer is flat, and the methods disagree on what that costs.", "r²SCAN+rVV10": 1.98, "HSE06-D3(BJ)": 1.85, "rev-vdW-DF2": 1.42, "RPBE": 1.31}], "agreement": {"margin": 0.03, "all methods but RPBE": {"on_each_member's_sign": {"agree": 2, "disagree": 0}, "on_each_pair's_order": {"agree": 1, "disagree": 0}}, "all methods": {"on_each_member's_sign": {"agree": 2, "disagree": 0}, "on_each_pair's_order": {"agree": 1, "disagree": 0}}, "HSE06-D3(BJ) against r²SCAN+rVV10": {"on_each_member's_sign": {"agree": 2, "disagree": 0}, "on_each_pair's_order": {"agree": 1, "disagree": 0}, "mean_difference": -0.145, "mean_absolute_difference_as_percent_of_the_mean_size": 6.0, "mean_absolute_difference_in_changes_between_members_as_percent_of_their_mean_size": 3.5}, "rev-vdW-DF2 against r²SCAN+rVV10": {"on_each_member's_sign": {"agree": 2, "disagree": 0}, "on_each_pair's_order": {"agree": 1, "disagree": 0}, "mean_difference": -0.56, "mean_absolute_difference_as_percent_of_the_mean_size": 23.3, "mean_absolute_difference_in_changes_between_members_as_percent_of_their_mean_size": 0.0}, "RPBE against r²SCAN+rVV10": {"on_each_member's_sign": {"agree": 2, "disagree": 0}, "on_each_pair's_order": {"agree": 1, "disagree": 0}, "mean_difference": -0.755, "mean_absolute_difference_as_percent_of_the_mean_size": 31.4, "mean_absolute_difference_in_changes_between_members_as_percent_of_their_mean_size": 20.0}}}]}